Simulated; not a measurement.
{"formula": "Y2In3Sn", "space_group": "Pmm2", "property": "optical response and colour of a metal", "method": {"name": "r²SCAN", "program": "dft", "known_error": "In our tests on 21 metals, its reflectance near 633 nm missed the measured one by 4 percentage points in the median, but by 19 to 28 in copper, TiN and AuAl₂, and in an earlier test by 38 in VN."}, "notes": ["The spectrum is that of independent particles, without local fields or spin–orbit coupling. The free electrons' damping isn't calculated, but taken as 0.1 eV. The transitions between bands are smeared by 0.1 eV, and their lifetimes, which would smooth peaks and dips, are left out.", "A reflectance is a flat surface's at normal incidence, and the colour is that of its mirror reflection in daylight. They and ε are means over polarisations. The film is free-standing and has that mean ε, and the sunlight is AM1.5G. The sphere is far smaller than the wavelength, and a value for a range is a mean over photon energy. The dip is the lowest clear local minimum from 390 to 750 nm, and its place is only rough.", "The lowest plasmon is taken as the first energy at which ε₁ rises through zero with an ε₂ under 2, or under 5 if that zero is sharp. The strongest peak of energy loss can lie far higher. Over 8 eV ε₁ often grazes zero, so the plasmon can be many eV wide, and another zero could have counted. Its energy hasn't been tested against measurement."], "caution": "The crystal's structure or ground state is in some doubt; see the notes after the results.", "structure": {"cell": {"a": 3.511, "b": 5.054, "c": 8.615}, "sites": [["Y", "1a", 0, 0, 0], ["Y", "1b", 0, 0.5, 0.5043], ["In", "1c", 0.5, 0, 0.3332], ["In", "1c", 0.5, 0, 0.665], ["In", "1d", 0.5, 0.5, 0.1738], ["Sn", "1d", 0.5, 0.5, 0.8374]], "relaxed_in": "r²SCAN", "starting_structure": "a guess, made by putting other elements into a known structure and scaling its cell"}, "values": {"unscreened_plasma_energy_of_free_electrons_eV": 3.99, "least_unscreened_plasma_energy_over_polarisations_eV": 3.24, "polarisation_of_plasmon_and_onset": "along a", "lowest_plasmon_eV": 13.05, "interband_onset_eV": null, "reflectance_percent": {"450 nm": 58, "550 nm": 63, "633 nm": 65, "650 nm": 66}, "permittivity_at_633_nm": {"ε1": -9.4, "ε2": 26}, "dip_in_reflectance": {"wavelength_nm": 420, "reflectance_percent": 56}, "interband_ε2": {"0.5 eV": 71, "0.75 eV": 65, "1 eV": 53, "1.25 eV": 43, "1.5 eV": 35, "2 eV": 25, "3 eV": 15, "5 eV": 5.8}, "plasmonic_quality_−ε1/ε2_at_633_nm": 0.36, "colour_CIELAB": {"L*": 83, "a*": 1, "b*": 4, "C*": 4}, "sunlight_absorbed_by_an_opaque_piece_percent": 35, "daylight_through_a_10_nm_film_percent": 19, "width_of_hyperbolic_range_eV": 0.0, "absorption_of_a_small_sphere_in_water_um2_per_um3": {"400 to 700 nm": 14, "700 to 1350 nm": 3.6}, "mean_interband_ε2_from_800_to_2500_nm": 52}, "ground_state": {"method": "r²SCAN", "program": "dft", "energy_above_hull_meV_per_atom": 142, "magnetic_order": "none"}, "notes_on_the_results": {"notes": ["The free electrons' plasma energy is 3.99 eV (5.1 along a, 3.4 along b and 3.2 along c). The plasmon is given for light polarised along a, where the crystal conducts best. That polarisation's ε₁ first rises through zero at 0.95 eV, but with an ε₂ of 34 that is too damped to count as a plasmon. The lowest zero that is sharp, or has little loss, is the plasmon at 13.05 eV.", "For light polarised along a, the ε₂ of the transitions between bands is already over 1 at 0.3 eV, the lowest energy that is looked at, so no onset is given. A clear window, in which it stays under 1 just above the plasmon, is looked for only where the plasmon lies under 5 eV.", "At 633 nm, depending on the polarisation, it reflects 66% along a, 66% along b and 64% along c, a contrast of 2 points.", "The absorption of a small sphere of it in water has no strong, clear peak between 0.5 and 5 eV, but rises to 69 μm² per μm³ by 5 eV. The sphere's plasmon needs ε₁ near −3.5 and a small ε₂.", "From 0.96 eV to 1.71 eV, ε₁ is negative for one polarisation and positive for another, and that is the widest of several such stretches. But to count as hyperbolic it has to be larger in size than ε₂ in both, and no such range is 0.05 eV wide. Within that stretch it comes nearest at 1.52 eV, where ε is 4.4 + 35i along a, −12 + 38i along b and −12 + 34i along c.", "The remaining notes are on the crystal's structure and ground state.", "The crystal's relaxation moved far from the starting structure."]}, "run_times": {"this_property": ["r²SCAN single point with independent-particle optics (6 atoms, 392 k-points, 196-point k-mesh for the optics, 93 bands, k·p interpolation between the k-points): 76 s on 4 vCPUs (AMD EPYC)."]}}